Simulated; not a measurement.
{"formula": "Li3NpSb2Se6", "space_group": "C2/m", "property": "Bader charges", "method": {"name": "r²SCAN, with Bader's analysis of the density", "program": "our DFT code", "known_error": "In our tests on over 100 crystals, our DFT code's and VASP's mean charges of an element differed by 0.01 e in the median, and by about 0.3 e at most, in perchlorates, where our DFT code's match a calculation with all the electrons."}, "notes": ["A Bader charge is not an oxidation state: in a salt it's usually smaller, and in an alloy it also counts how the atoms share the space.", "Our own script averages the atoms' charges, and gives any maximum of the density on a bond between two like atoms of a non-metal or metalloid to those atoms.", "The values leave out spin–orbit coupling.", "The remaining notes are on the crystal's structure and ground state.", "A partly filled 5f shell has several states in r²SCAN, and a calculation can end in one that is up to 0.1 eV per atom above the lowest, with another gap and another ranking of the magnetic orders.", "The ground state's moments on neptunium are the spins alone, without the orbital moments that spin–orbit coupling brings. The real moments on neptunium, and their order, may be quite different, or they may vanish.", "r²SCAN puts the filled 5f levels of neptunium too high and the empty ones too low, so the real gap may be much wider than r²SCAN's.", "With spin–orbit coupling a gap in r²SCAN is usually too narrow, so it needn't be nearer the real one than the gap without.", "r²SCAN can choose the wrong magnetic order, or give one to a crystal that really has none."], "caution": "The crystal's structure or ground state is in some doubt; see the notes after the results.", "structure": {"cell": {"a": 7.095, "b": 12.317, "c": 6.946, "beta": 109.52}, "sites": [["Li", "2a", 0, 0, 0], ["Li", "4g", 0, 0.3197, 0], ["Np", "2d", 0, 0.5, 0.5], ["Sb", "4h", 0, 0.1652, 0.5], ["Se", "4i", 0.2441, 0, 0.7583], ["Se", "8j", 0.2464, 0.1694, 0.2436]], "relaxed_in": "r²SCAN", "starting_structure": "a calculated one from the Alexandria database"}, "values": {"mean_charges_e": {"Li": 0.91, "Np": 1.79, "Sb": 1.05, "Se": -1.1}, "mean_basin_volumes_Å3": {"Li": 4.1, "Np": 22.0, "Sb": 21.9, "Se": 34.7}}, "ground_state": {"method": "r²SCAN", "program": "our DFT code", "energy_above_hull_meV_per_atom": 16, "magnetic_order": "antiferromagnetic", "kind_of_order_is_decided_in_this_method": false}, "notes_on_the_results": {"notes": ["The remaining notes are on the crystal's structure and ground state.", "The ground state's band edges weren't searched for again with spin–orbit coupling, so its gap with that may be too wide.", "Its orders lie further apart than couplings of spins could put them, mostly by their fillings of the 5f orbitals, so the order is in doubt."]}, "run_times": {"this_property": ["Our DFT code, r²SCAN single point with Bader charges (24 atoms, 80 k-points, spin-polarised): 3.1 min on 16 vCPUs (Intel Xeon)."]}}